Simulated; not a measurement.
{"formula": "CrRu2Ir5", "space_group": "Fmm2", "property": "magnetic ground state among collinear orders", "method": {"name": "r²SCAN", "program": "dft", "known_error": "On metals of V to Ni other than oxides and halides in our tests, it told rightly whether a magnet has a net moment or is an antiferromagnet in 82 of 96, made strong magnets' net moments 14% too large on average, and gave moments to 13 of 22 that have no magnetic order. Its competing phases and elements may have used any of our builds. Put on one zero, their energies agreed within 0.13 meV per atom in nine of ten, but about one magnetic run in fifty ended in another state."}, "notes": ["The moments are spins alone, and a site's is that within a sphere whose radius is about 0.4 of its atom's shortest bond.", "A label such as Ir1 counts that element's sites, in the structure's order.", "The values with spin–orbit coupling rest on a further run, with no atom moved and the spins started along c. All the others leave it out.", "r²SCAN puts the magnetic metals Cr, Fe and Co too low in energy beside many of their compounds, so one that has been made can seem unstable, most of all where that element is among its competing phases.", "Plain r²SCAN's moments in the antiferromagnetic metals that we tested were about right where the measured ones are large, but 1 to 2 μB too high where those are about 2 μB or less. Plain r²SCAN also gives moments, small or large, to many metals that have no magnetic order."], "caution": "Some of these results are doubtful; see the notes after them.", "values": {"magnetic_order": "antiferromagnetic", "kind_of_order_is_decided_in_this_method": true, "net_moment_μB_per_formula_unit": 0.0, "site_moments_μB": {"Cr": [2.43, -2.43], "Ru": [0.26, -0.26], "Ir1": [0.11, -0.11]}, "with_spin_orbit": {"sizes_of_spin_moments_μB": {"Cr": 2.44, "Ru": 0.28}}, "without_it_on_the_same_k_points": {"sizes_of_spin_moments_μB": {"Cr": 2.44, "Ru": 0.28}}, "list_of_orders": [{"order": "the ground state's order (spins opposed in all of the Cr–Cr pairs at 5.11 Å, none at 5.44 Å and all at 6.40 Å)", "energy_meV_per_magnetic_atom": -39}, {"order": "parallel spins", "energy_meV_per_magnetic_atom": 0}, {"order": "spins opposed in half of the Cr–Cr pairs at 5.11 Å, 2/3 at 5.44 Å and none at 6.40 Å", "energy_meV_per_magnetic_atom": 38}, {"order": "spins opposed in half of the Cr–Cr pairs at 5.11 Å, 2/3 at 5.44 Å and all at 6.40 Å", "energy_meV_per_magnetic_atom": 49}]}, "structure": {"cell": {"a": 5.43, "b": 8.661, "c": 9.416}, "sites": [["Cr", "4a", 0, 0, 0], ["Ru", "8c", 0, 0.2503, 0.1666], ["Ir", "4a", 0, 0, 0.5014], ["Ir", "8b", 0.25, 0.25, 0.4174], ["Ir", "8d", 0.2491, 0, 0.7483]], "relaxed_in": "r²SCAN", "starting_structure": "a calculated one from the Alexandria database"}, "ground_state": {"method": "r²SCAN", "program": "dft", "energy_above_hull_meV_per_atom": 33}, "notes_on_the_results": {"notes": ["By their coarse meshes of k-points, the list's energies can be several meV off.", "Spins are opposed in all of the Cr–Cr pairs at 5.11 Å and in none at 5.43 Å. The spins form alternating (010) layers, 4.3 Å apart.", "This is the lowest state found from eight collinear starts. The list's distances and energies, per Cr, are from rougher runs with fewer k-points, on the structure relaxed from parallel spins. With the two compared states relaxed and with the full k-points, this state lies 38 meV per Cr below parallel spins. The list leaves out further states, from +54 up."]}}